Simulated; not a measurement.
{"formula": "Mo4BeB3", "space_group": "Pmm2", "property": "relaxed structure and formation energy", "method": {"name": "r²SCAN", "program": "dft", "known_error": "On alloys and other crystals with few anions or none in our tests, it missed measured formation enthalpies by 0.05 eV per atom and volumes by 1.5% on average. Its competing phases and elements may have used any of our builds. Put on one zero, their energies agreed within 0.13 meV per atom in nine of ten, but about one magnetic run in fifty ended in another state."}, "notes": ["A learned potential took the relaxation's first steps, and DFT finished it. No distortion of lower symmetry was looked for, except any that an order of spins or orbitals brings, so the crystal may be unstable against one.", "The hull is built from a list of measured and predicted phases of these elements, in the same method. Most of those were relaxed by a learned potential and then loosely by DFT, which in a few left the potential's cell as it was.", "In our tests the cohesive energies of 22 transition metals missed by 0.4 eV per atom on average, and a compound carries its elements' errors in proportion.", "The states at the Fermi level are averaged over about 0.1 eV.", "A label such as Mo1 counts that element's sites, in the structure's order.", "The formation energy is relative to bcc Mo, hcp Be and α-rhombohedral B.", "Our list of phases has no other structure of this formula, so none was compared."], "structure": {"cell": {"a": 3.121, "b": 3.16, "c": 8.55}, "sites": [["Mo", "1a", 0, 0, 0], ["Mo", "1b", 0, 0.5, 0.4944], ["Mo", "1c", 0.5, 0, 0.2866], ["Mo", "1d", 0.5, 0.5, 0.7932], ["Be", "1a", 0, 0, 0.7072], ["B", "1b", 0, 0.5, 0.2024], ["B", "1c", 0.5, 0, 0.5771], ["B", "1d", 0.5, 0.5, 0.0834]], "relaxed_in": "r²SCAN", "before_relaxation": {"source": "a calculated one from the Alexandria database", "space_group": "Pmm2", "cell": {"a": 3.128, "b": 3.177, "c": 8.611}, "sites": [["Mo", "1a", 0, 0, 0], ["Mo", "1b", 0, 0.5, 0.4952], ["Mo", "1c", 0.5, 0, 0.2868], ["Mo", "1d", 0.5, 0.5, 0.7935], ["Be", "1a", 0, 0, 0.7074], ["B", "1b", 0, 0.5, 0.2025], ["B", "1c", 0.5, 0, 0.5778], ["B", "1d", 0.5, 0.5, 0.0841]]}}, "values": {"formation_energy_eV_per_atom": -0.472, "energy_above_hull_meV_per_atom": 9, "cohesive_energy_eV_per_atom": 6.08, "band_gap_eV": 0.0, "states_at_fermi_level_per_eV_per_atom": 0.4, "unenhanced_sommerfeld_coefficient_mJ_per_K2_per_mol_of_atoms": 0.94, "density_g_per_cm3": 8.38, "volume_Å3_per_atom": 10.54, "magnetic_order": "none", "dimensions_of_bonding": 3, "is_polar": true, "nearest_neighbours_Å": {"B–B": 1.86, "Be–B": 1.92, "Mo–B": 2.33, "Mo–Be": 2.34}, "neighbours": {"Mo1": "6 B (4 at 2.33 and 2 at 2.34 Å), 1 Be at 2.50 Å and 10 Mo at 2.84 to 3.16 Å", "Mo2": "5 B (4 at 2.33 and 1 at 2.50 Å), 2 Be at 2.41 Å and 10 Mo at 2.84 to 3.16 Å", "Mo3": "7 B (4 at 2.33, 2 at 2.35 and 1 at 2.48 Å) and 10 Mo at 2.84 to 3.16 Å", "Mo4": "4 Be at 2.34 Å, 3 B (2 at 2.43 and 1 at 2.48 Å) and 10 Mo at 2.84 to 3.16 Å", "Be": "2 B at 1.92 Å (109° apart) and 7 Mo (4 at 2.34, 2 at 2.41 and 1 at 2.50 Å)", "B1 and B3": "2 B at 1.86 Å (114° apart) and 7 Mo at 2.33 to 2.50 Å", "B2": "2 Be at 1.92 Å (109° apart) and 7 Mo (4 at 2.33, 2 at 2.43 and 1 at 2.48 Å)"}, "shortest_distances_of_other_pairs_Å": {"Be–Be": 3.12}, "lowest_mixture_of_other_formulas": [{"formula": "MoB", "space_group": "I4_1/amd", "share_of_atoms": 0.5, "formation_energy_eV_per_atom": -0.525, "structure_is_from": "the Materials Project"}, {"formula": "Mo2BeB", "space_group": "Amm2", "share_of_atoms": 0.5, "formation_energy_eV_per_atom": -0.437, "structure_is_from": "OQMD"}], "energy_above_that_mixture_meV_per_atom": 9}, "notes_on_the_results": {"notes": ["The relaxed crystal is itself among the listed phases, one from Alexandria.", "No lower state came from starting with parallel spins."]}, "run_times": {"relaxation_and_ground_state": ["The learned potential PET-MAD, first guess at the structure, which DFT may not use (8 atoms): 10 s on 4 vCPUs (AMD EPYC).", "r²SCAN single point, 5 runs (8 atoms): from 4 s (384 k-points, light settings) to 9 s (384 k-points, spin-polarised, light settings) on 4 vCPUs (AMD EPYC), summing to 35 s.", "r²SCAN relaxation, 2 runs (8 atoms): 6 s (432 k-points, 6 steps) and 9 s (968 k-points, 4 steps) on 16 vCPUs (AMD EPYC).", "r²SCAN single point with band energies (8 atoms, 486 k-points, bands at 440 k-points): 5 s on 16 vCPUs (AMD EPYC).", "Together these used 8.3 vCPU-minutes."]}}